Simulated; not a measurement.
{"formula": "Ti", "space_group": "P6/mmm", "property": "electric field gradients and quadrupole couplings", "method": {"name": "r²SCAN", "program": "dft", "known_error": "In our tests on 74 crystals, 83 quadrupole couplings of various elements lay typically 10% from the measured ones, and within 25% four times in five, though small ones can be far off."}, "notes": ["The gradients are for atoms at rest. Vzz is the tensor's principal value of largest size. A coupling is the size of eQVzz/h, for the isotope's tabulated quadrupole moment Q (Stone, IAEA, INDC(NDS)-0833, 2021). A site's number counts its element's sites in the structure's order."], "structure": {"cell": {"a": 4.568, "c": 2.825}, "sites": [["Ti", "1a", 0, 0, 0], ["Ti", "2d", "1/3", "2/3", 0.5]], "relaxed_in": "r²SCAN", "starting_structure": "a calculated one from the Materials Project"}, "values": {"sites": {"Ti1": {"Vzz_1e21_V_per_m2": -1.28, "asymmetry": 0.0, "Vzz_axis": "along c (towards a neighbouring Ti)", "isotope": "49Ti", "quadrupole_coupling_size_MHz": 7.62, "highest_NQR_line_MHz": 1.63}, "Ti2": {"Vzz_1e21_V_per_m2": -1.31, "asymmetry": 0.0, "Vzz_axis": "along c (towards a neighbouring Ti)", "isotope": "49Ti", "quadrupole_coupling_size_MHz": 7.85, "highest_NQR_line_MHz": 1.68}}}, "ground_state": {"method": "r²SCAN", "program": "dft", "energy_above_hull_meV_per_atom": 6, "magnetic_order": "none"}, "notes_on_the_results": {"notes": ["The remaining notes are on the crystal's structure and ground state.", "The crystal lies 6 meV per atom above another structure of this formula, one from the Materials Project in space group P6/mmm, which starts out like this one and relaxes to a lower minimum."]}, "run_times": {"this_property": ["r²SCAN single point with electric field gradients (3 atoms, 24,375 k-points): 6 s on 16 vCPUs (AMD EPYC).", "r²SCAN single point with electric field gradients (3 atoms, 9,396 k-points): 26 s on 4 vCPUs (Intel Xeon).", "Together these used 3.3 vCPU-minutes."]}}